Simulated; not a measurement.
{"formula": "Fe3F8·2H2O", "space_group": "P-1", "property": "magnetocrystalline anisotropy and orbital moments", "method": {"name": "r²SCAN with spin–orbit coupling, by second variation with a local stand-in for r²SCAN's exchange–correlation kernel in the spins' response", "program": "dft", "known_error": "On insulators with first-row d³ or high-spin d⁵ ions in our tests, it missed the measured anisotropy by up to 0.35 meV per magnetic atom."}, "notes": ["These values belong to the calculated collinear order, which may well not be the real one, and another order would have others.", "Orbital moments are means over a site's atoms, within atomic spheres, in second variation, and positive where parallel to the atom's spin.", "The anisotropy field is 2K/M, the magnetic hardness is √(K/μ₀M²), and the bound on the energy product is for a coercivity as large as that field.", "The finest k-mesh has 6,615 points, with 109 empty bands and a smearing of 0.1 eV.", "The remaining notes are on the crystal's structure and ground state.", "The crystal's structure is within 0.1 Å of space group C2/m.", "In our tests on five chlorides and bromides, the gap in r²SCAN with a U was up to 1.5 eV too narrow. We have tested no fluoride, whose gap may be several eV too narrow.", "r²SCAN+U can choose the wrong magnetic order, or give one to a crystal that really has none.", "With a U, an order of the d orbitals can distort a crystal far more than it really does."], "caution": "Some of these results are doubtful; see the notes after them.", "values": {"anisotropy_constant_MJ_per_m3": 0.55, "anisotropy_energy_meV_per_magnetic_atom": 0.21, "easy_axis": "[−0.50 −0.43 1]", "hard_axis": "[1 −0.04 0.03]", "direction_is_clear_of_the_known_error": false, "anisotropy_field_T": 5.2, "magnetic_hardness_parameter": 3.12, "bound_on_the_energy_product_kJ_per_m3": 14, "spin_magnetisation_T": 0.27, "orbital_moments_μB": {"spins along [−0.50 −0.43 1]": {"Fe3": 0.054, "Fe2": 0.024, "Fe1": 0.032}, "spins along [0.01 1 −0.01]": {"Fe3": 0.03, "Fe2": 0.027, "Fe1": 0.037}}}, "structure": {"cell": {"a": 5.297, "b": 5.3, "c": 7.389, "alpha": 71.39, "beta": 71.06, "gamma": 89.12}, "sites": [["Fe", "1a", 0, 0, 0], ["Fe", "1e", 0.5, 0.5, 0], ["Fe", "1f", 0.5, 0, 0.5], ["O", "2i", 0.2507, 0.7531, 0.4428], ["H", "2i", 0.1084, 0.8192, 0.3895], ["H", "2i", 0.3149, 0.6068, 0.3929], ["F", "2i", 0.1636, 0.0643, 0.7126], ["F", "2i", 0.1728, 0.6738, 0.0612], ["F", "2i", 0.3035, 0.1938, 0.0023], ["F", "2i", 0.4347, 0.3437, 0.2873]], "relaxed_in": "r²SCAN+U (U = 2.5 eV on Fe)", "starting_structure": "a measured one from the Crystallography Open Database"}, "ground_state": {"method": "r²SCAN+U", "program": "dft", "energy_above_hull_meV_per_atom": 0, "magnetic_order": "ferrimagnetic", "kind_of_order_is_decided_in_this_method": false}, "notes_on_the_results": {"notes": ["In the calculated order, spins are opposed in all of the Fe1–Fe2 pairs at 3.72 Å and in all at 3.77 Å. An element's sites are numbered as they come in the structure. The real crystal's pattern can be another.", "Spin–orbit coupling is added to the collinear state by second variation. In r²SCAN the spin moments within atomic spheres are Fe3 3.68, Fe2 3.92, Fe1 −3.93, F4 0.12, F1 −0.03 μB. This calculation leaves out the U, so its moments and gap differ from the ground state's.", "The easiest direction comes out as [−0.50 −0.43 1]. Spins along [0.01 1 −0.01] cost 0.211 meV per magnetic atom more, and along [1 −0.04 0.03], the hardest, 0.349. The barrier between the first two is K = 0.55 MJ/m³, to within about 0.11 from the k-points and their smearing. In our tests on insulators semilocal functionals have missed by as much as this K, so which direction is easiest is in some doubt.", "In meV per magnetic atom, the energy along [0.01 1 −0.01] less that along [−0.50 −0.43 1] is made of +0.185 from spin–orbit coupling in second variation and +0.026 from the dipolar fields of every atom's moment, an anion's too (without a sample's shape). Half the change in each element's spin–orbit energy is Fe +0.189, O −0.002, H +0.000, F −0.006. That splits what two elements cause together equally between them, and would add up to the first part if second order were exact.", "The anisotropy is for 0 K, and includes the dipolar energy. We haven't tested the orbital moments against measurements. The anisotropy belongs to the distorted crystal, and can be quite different in space group C2/m, with which the relaxation began.", "The remaining notes are on the crystal's structure and ground state.", "The crystal's relaxation began in space group C2/m with 17 atoms in the primitive cell, and didn't keep that symmetry.", "The magnetic order is undecided, since the lowest states are too close to rank with confidence."]}, "run_times": {"this_property": ["r²SCAN single point with force-theorem magnetic anisotropy, 3 runs (17 atoms, spin-polarised): from 95 s (245 k-points) to 5.5 min (245 k-points, 1,960-point k-mesh for the non-self-consistent bands) on 16 vCPUs (AMD EPYC), summing to 10 min.", "r²SCAN single point with force-theorem magnetic anisotropy (17 atoms, 245 k-points, 6,615-point k-mesh for the non-self-consistent bands, spin-polarised): 9.6 min on 32 vCPUs (AMD EPYC).", "pymatgen, Ewald sums of magnetic dipoles: 1 s on 4 vCPUs (Intel Xeon).", "Together these used 7.8 vCPU-hours."]}}